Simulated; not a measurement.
{"formula": "GaV4Se8", "space_group": "F-43m", "property": "relaxed structure and ground state", "method": {"name": "r²SCAN+rVV10", "program": "dft", "in_general": "The crystal is relaxed with density functional theory in a plane-wave PAW code, using r²SCAN+rVV10, with spin. That is r²SCAN, a meta-GGA functional, with the nonlocal rVV10 term for dispersion forces. DFT starts from a learned potential's guess (PET-MAD or PET-OMat) where that lies near the starting structure, and from the starting structure too where the guess goes far. A few collinear magnetic orders are tried wherever a moment survives, and the relaxation keeps the starting symmetry unless such an order lowers it. All this is at 0 K, for perfectly ordered crystals, without zero-point energy, spin–orbit coupling or a Hubbard U.", "caveats": ["In our tests, without rVV10, r²SCAN made most magnetic metals' net moments too large, a few by over half. A weak moment can be several times too large, and even a large one may not be real.", "The ground state's runs didn't search the filling of the open d or f shell, so a state of lower energy, perhaps with a gap, may have been missed."]}, "notes": ["In our tests, without rVV10, r²SCAN made most magnetic metals' net moments too large, a few by over half. A weak moment can be several times too large, and even a large one may not be real."], "caution": "Some of these results are doubtful; see the notes after them.", "structure": {"cell": {"a": 10.148}, "sites": [["Ga", "4a", 0, 0, 0], ["V", "16e", 0.396, 0.396, 0.396], ["Se", "16e", 0.1366, 0.1366, 0.1366], ["Se", "16e", 0.6316, 0.6316, 0.6316]], "relaxed_in": "r²SCAN+rVV10", "starting_structure": "a measured one from the Crystallography Open Database", "before_relaxation": {"space_group": "F-43m", "cell": {"a": 10.135}, "sites": [["Ga", "4a", 0, 0, 0], ["V", "16e", 0.3966, 0.3966, 0.3966], ["Se", "16e", 0.1363, 0.1363, 0.1363], ["Se", "16e", 0.6322, 0.6322, 0.6322]]}}, "values": {"volume_Å3_per_atom": 20.09, "density_g_per_cm3": 5.75, "formation_energy_eV_per_atom": -0.927, "cohesive_energy_eV_per_atom": 4.34, "band_gap_eV": 0.0, "magnetic_order": "ferromagnetic", "net_spin_moment_μB_per_formula_unit": 5.0, "largest_atomic_spin_moment_μB": 1.27}, "measured": ["Measured at an unlisted temperature: a = 10.135 Å (Haeuseler et al., International Journal of Inorganic Materials 3, 409, 2001; COD 1526225). The relaxed volume is 0.4% larger. In the measured cell, the relaxed fractional coordinates put every atom within 0.02 Å of its measured place."], "notes_on_the_results": {"notes": ["Relaxed GaV₄Se₈: space group F-43m, 13 atoms in the primitive cell, 20.09 Å³ per atom, 5.75 g/cm³", "Neighbours: Ga has 4 Se at 2.40 Å [GaSe₄ tetrahedron]. V has 6 Se (3 at 2.42 and 3 at 2.67 Å) and 3 V at 2.98 Å [VSe₆ octahedron, uneven bonds, angles 75 to 102°]. Se1 has 1 Ga at 2.40 Å and 3 V at 2.67 Å. Se2 has 3 V at 2.42 Å.", "Formation energy: −0.927 eV per atom, from α-Ga (space group Cmce), bcc V (space group Im-3m) and trigonal Se (space group P3_121).", "Magnetism: ferromagnetic, with a net moment of 5.00 μB per formula unit (μ₀M = 0.223 T). The moments within atomic spheres, whose radii are about 0.4 of each atom's shortest bond and so grow with it, are V 1.27, Se1 −0.06, Se2 −0.12 μB.", "This is the lowest state found from six collinear starts. On the structure relaxed from parallel spins, rougher runs with fewer k-points give the states these energies in meV per V, by the share of V–V pairs that are opposed: parallel, 0; none at 2.98 Å, 2/3 at 4.19 Å and 2/3 at 6.24 Å, +12.0; 2/3 at 2.98 Å, none at 4.19 Å and 2/3 at 6.24 Å, +106; 2/3 at 2.98 Å, 2/3 at 4.19 Å and 2/3 at 6.24 Å, +119. With the full k-points, and relaxed only where that promised a gain, the best other state lies 12.0 meV per V higher. The list leaves out further states, from +122 up.", "The V ions lie on a symmetry axis with their d level partly filled, and no run started from a Jahn–Teller distortion that alternates from ion to ion. So r²SCAN+rVV10 could have missed a gap that needs such a distortion, or an order of the orbitals or charges.", "Band gap (r²SCAN+rVV10): none, or under 0.05 eV, as the valence and conduction bands touch or nearly do. They are at most 0.02 eV apart, and the search goes no further. The density of states at the Fermi level, averaged over about 0.1 eV, is 0.05 per eV per atom. Its spin polarisation is 98%, in favour of the minority spin. It is a half-metal: the majority spin has a gap of 1.06 eV, with the Fermi level 0.82 eV above the gap's lower edge."]}, "run_times": {"this_calculation": ["r²SCAN+rVV10 single point, 4 runs (13 atoms): from 13 s (4×4×4 k-mesh, spin-polarised) to 24 s (128 k-points, spin-polarised, light settings) on 4 vCPUs (AMD EPYC), summing to 75 s.", "r²SCAN+rVV10 single point, 6 runs (spin-polarised): from 12 s (13 atoms, 432 k-points) to 43 s (26 atoms, 216 k-points) on 16 vCPUs (AMD EPYC), summing to 1.9 min.", "r²SCAN+rVV10 relaxation (13 atoms, 6×6×6 k-mesh, spin-polarised, 5 steps): 18 s on 16 vCPUs (AMD EPYC).", "r²SCAN+rVV10 single point (13 atoms, 5×5×5 k-mesh, spin-polarised, light settings): 28 s on 16 vCPUs (AMD EPYC).", "r²SCAN+rVV10 single point with band energies, 5 runs (13 atoms, 432 k-points, spin-polarised): from 14 s (bands at 13 k-points) to 35 s (bands at 110 k-points) on 16 vCPUs (AMD EPYC), summing to 2.0 min.", "Together these used 81 vCPU-minutes."]}}